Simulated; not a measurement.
{"conductor": "TaP (TaAs type)", "space_group": "I4_1md (109)", "shape": "a free-standing (001) film whose faces are the two unlike sides of one cut, with the upper ending in Ta", "atoms_in_the_bare_cut's_repeat": "Ta4P4", "nominal_thickness_nm_at_r²SCAN's_lattice": 1.14, "series": ["The (001) films of TaP (TaAs type) whose faces are the two unlike sides of one cut, with the upper ending in Ta", "Conductors' bare films of about 1.15 nm in thickness"], "about": "The ballistic conductance counts the channels that are open along the current, with the atoms at rest. It's the most that this perfect periodic structure could pass, with ideal contacts, and isn't a resistivity: a real line conducts far less once it's longer than a mean free path, and roughness can scatter its surface's states most.", "method": "Plane-wave PAW DFT in VASP, in r²SCAN, PBEsol, RPBE and PBEsol+SOC, at 450 eV, with the datasets P and Ta_pv, about 15 Å of vacuum and no dipole correction. The structure is r²SCAN's, and in PBEsol and RPBE it's scaled evenly to that method's own bulk volume, without being relaxed again. PBEsol+SOC adds spin–orbit coupling to PBEsol's converged potential, without further self-consistency. The self-consistent run, which gives the work function, has a Gaussian smearing of 0.06 eV, and k-points that span 60 Å or more. In its fixed potential we took the bands and their slopes at 324 k-points in r²SCAN. Our own script then continued each level linearly across its cell of that mesh, found the chemical potential at 300 K, and averaged the number of open channels over the electrons' energies. The bulk's values are calculated likewise, along the same direction, with our tests' finer mesh and shorter step, which may still leave them a few per cent too high. The nominal thickness is that of a layer that holds the conductor's atoms at the bulk's mean volume for an atom. The excess energy is at 0 K, over as much of the bulk crystal as its atoms make. 1 fΩ m² is 10⁻¹⁵ Ω m², and one quantum is 77.5 µS.", "structure_found_by": "It's a flat cut through the crystal. It keeps r²SCAN's bulk lattice along its plane, in the shortest repeat. PBEsol relaxed all its atoms, both as cut and from a shaken start with no symmetry. The shaken one ended no lower, to within 5 meV, so r²SCAN then relaxed the other. Longer repeats and other packings weren't searched, so it needn't be the lowest form, and a real film might reconstruct or break up. r²SCAN's relaxation has 0.1 eV of smearing, and k-points that span 40 Å or more. With those it also tried a start with parallel moments and one with mixed signs. The cell is 0.054 eV lower with moments, so it was relaxed again with them, and the other methods start from those. Each method's final run also started from larger moments, whose state is taken, with no further relaxation, if it's over 3 meV lower. Another magnetic order may be lower still.", "tests": "Our sums gave free electrons' exact conductance within 1% in one, two and three dimensions, but they can miscount at a node or a small gap, usually upwards, unless the mesh there is very fine. Several metals' bulk conductances are within about 1% of those that a second code, our DFT code, gave by another method, and CoSi's and CuAl2's within 3%. A finer mesh moved most tested bulks' by at most about 1%. In seven films, of Cu, Ru, Mo, NiAl, MoP, CoSi and NbAs, a cutoff of 600 eV, 5 Å more vacuum, denser k-points or a finer mesh for the bands moved r²SCAN's conductance by at most 1.1%, its excess energy by 0.4% and its work function by 0.03 eV (0.7%). ", "lab_check": "The conductance hasn't been checked against measurements. The work functions missed our check, on 24 clean faces of ten elements, in films of 1.5 nm or more, against Derry, Kern and Worth's recommended values (as arXiv:1902.07811 quotes them). On average r²SCAN's were 0.28 eV (5.9%) off, PBEsol's 0.20 eV (4.2%) and RPBE's 0.41 eV (8.7%), mostly too low, where our mark was 5%. Their changes between faces were 38 to 43% off, against a mark of 35%, though about 89% had the right sign.", "doubts": ["Some of these results are doubtful; see the notes after them."], "results": {"r²SCAN": {"ballistic_conductance_along": {"[100]": {"in_quanta_of_2e2_over_h_per_nm_of_width": 4.87, "per_area_of_the_cross_section_per_fOhm_m2": 0.331, "the_bulk's_per_fOhm_m2": 0.0484, "over_the_bulk's": 6.85, "quanta_with_the_chemical_potential_shifted_by_eV": {"-0.2": 7.01, "-0.1": 5.64, "+0.1": 4.52, "+0.2": 4.61}, "percent_in_the_up_spin": 53, "conductivity_over_the_bulk's_if_all_states_had_one_lifetime": 4.6}, "[010]": {"in_quanta_of_2e2_over_h_per_nm_of_width": 3.96, "per_area_of_the_cross_section_per_fOhm_m2": 0.269, "the_bulk's_per_fOhm_m2": 0.0484, "over_the_bulk's": 5.57, "quanta_with_the_chemical_potential_shifted_by_eV": {"-0.2": 5.94, "-0.1": 4.92, "+0.1": 3.3, "+0.2": 3.64}, "percent_in_the_up_spin": 54, "conductivity_over_the_bulk's_if_all_states_had_one_lifetime": 3.67}}, "density_of_states_at_the_chemical_potential_per_eV_and_atom_of_the_conductor": 0.373, "the_bulk's_density_of_states": 0.0328, "mean_of_the_two_faces'_work_functions_eV": 4.73, "excess_energy_eV_per_atom": 0.446, "excess_energy_per_nominal_surface_J_m2": 2.59, "moments_in_the_atoms'_spheres_muB": {"least": -0.04, "most": 0.76, "sum": 0.81}}, "PBEsol": {"lengths_scaled_by": 0.994, "ballistic_conductance_along": {"[100]": {"in_quanta_of_2e2_over_h_per_nm_of_width": 10.3, "per_area_of_the_cross_section_per_fOhm_m2": 0.703, "the_bulk's_per_fOhm_m2": 0.0482, "over_the_bulk's": 14.6, "quanta_with_the_chemical_potential_shifted_by_eV": {"-0.2": 9.3, "-0.1": 10.4, "+0.1": 9.28, "+0.2": 7.54}, "conductivity_over_the_bulk's_if_all_states_had_one_lifetime": 9.47}, "[010]": {"in_quanta_of_2e2_over_h_per_nm_of_width": 6.49, "per_area_of_the_cross_section_per_fOhm_m2": 0.444, "the_bulk's_per_fOhm_m2": 0.0482, "over_the_bulk's": 9.22, "quanta_with_the_chemical_potential_shifted_by_eV": {"-0.2": 7.35, "-0.1": 6.93, "+0.1": 6.14, "+0.2": 5.64}, "conductivity_over_the_bulk's_if_all_states_had_one_lifetime": 5.21}}, "density_of_states_at_the_chemical_potential_per_eV_and_atom_of_the_conductor": 0.624, "the_bulk's_density_of_states": 0.0335, "mean_of_the_two_faces'_work_functions_eV": 4.92, "excess_energy_eV_per_atom": 0.469, "excess_energy_per_nominal_surface_J_m2": 2.75, "moments_in_the_atoms'_spheres_muB": "none"}, "RPBE": {"lengths_scaled_by": 1.0073, "ballistic_conductance_along": {"[100]": {"in_quanta_of_2e2_over_h_per_nm_of_width": 7.11, "per_area_of_the_cross_section_per_fOhm_m2": 0.48, "the_bulk's_per_fOhm_m2": 0.0478, "over_the_bulk's": 10.0, "quanta_with_the_chemical_potential_shifted_by_eV": {"-0.2": 8.71, "-0.1": 8.12, "+0.1": 6.61, "+0.2": 6.01}, "percent_in_the_up_spin": 56, "conductivity_over_the_bulk's_if_all_states_had_one_lifetime": 6.69}, "[010]": {"in_quanta_of_2e2_over_h_per_nm_of_width": 5.99, "per_area_of_the_cross_section_per_fOhm_m2": 0.404, "the_bulk's_per_fOhm_m2": 0.0478, "over_the_bulk's": 8.47, "quanta_with_the_chemical_potential_shifted_by_eV": {"-0.2": 6.26, "-0.1": 6.04, "+0.1": 5.34, "+0.2": 4.33}, "percent_in_the_up_spin": 58, "conductivity_over_the_bulk's_if_all_states_had_one_lifetime": 5.35}}, "density_of_states_at_the_chemical_potential_per_eV_and_atom_of_the_conductor": 0.521, "the_bulk's_density_of_states": 0.036, "mean_of_the_two_faces'_work_functions_eV": 4.58, "excess_energy_eV_per_atom": 0.398, "excess_energy_per_nominal_surface_J_m2": 2.27, "moments_in_the_atoms'_spheres_muB": {"least": -0.02, "most": 0.49, "sum": 0.49}}, "PBEsol+SOC": {"lengths_scaled_by": 0.994, "ballistic_conductance_along": {"[100]": {"in_quanta_of_2e2_over_h_per_nm_of_width": 9.52, "per_area_of_the_cross_section_per_fOhm_m2": 0.651, "the_bulk's_per_fOhm_m2": 0.0333, "over_the_bulk's": 19.6, "quanta_with_the_chemical_potential_shifted_by_eV": {"-0.2": 7.8, "-0.1": 9.28, "+0.1": 8.55, "+0.2": 7.0}, "conductivity_over_the_bulk's_if_all_states_had_one_lifetime": 15.1}, "[010]": {"in_quanta_of_2e2_over_h_per_nm_of_width": 6.36, "per_area_of_the_cross_section_per_fOhm_m2": 0.435, "the_bulk's_per_fOhm_m2": 0.0333, "over_the_bulk's": 13.1, "quanta_with_the_chemical_potential_shifted_by_eV": {"-0.2": 6.49, "-0.1": 6.57, "+0.1": 5.79, "+0.2": 5.07}, "conductivity_over_the_bulk's_if_all_states_had_one_lifetime": 8.9}}, "density_of_states_at_the_chemical_potential_per_eV_and_atom_of_the_conductor": 0.679, "the_bulk's_density_of_states": 0.0335}}, "agreement_on_the_conductance_per_area": {"[100]": {"range_across_methods_as_percent_of_their_mean": 69, "it_is": "above the bulk's in every method"}, "[010]": {"range_across_methods_as_percent_of_their_mean": 45, "it_is": "above the bulk's in every method"}}, "inside_the_film": {"about": "In r²SCAN. The shares of the conductance along [100] weigh each state by its projections on the atoms' spheres, which favour d orbitals.", "layers": 8, "spacings_of_the_top_layers_in_the_bulk_and_here_A": [[0.949, 0.761], [1.901, 1.933], [0.949, 0.965]], "percent_of_the_conductance_by_layer_from_the_top": [["Ta", 30.2], ["P", 1.8], ["Ta", 19.6], ["P", 2.4], ["Ta", 18.3], ["P", 2.6], ["Ta", 15.8], ["P", 9.4]]}, "structure_in_r²SCAN": {"repeat_A": [[3.3248, 0.0, 0.0], [0.0, 3.3248, 0.0]], "currents'_directions": {"[100]": [1.0, 0.0, 0.0], "[010]": [0.0, -1.0, 0.0]}, "atoms_A": [["P", 1.662, 0.0, 7.483], ["Ta", 0.0, 1.662, 8.445], ["P", 0.0, 0.0, 10.354], ["Ta", 1.662, 1.662, 11.324], ["P", 0.0, 1.662, 13.218], ["Ta", 1.662, 0.0, 14.183], ["P", 1.662, 1.662, 16.116], ["Ta", 0.0, 0.0, 16.878]], "their_moments_muB": [0.0, 0.0, 0.0, 0.03, 0.0, 0.04, -0.03, 0.74]}, "notes_on_the_results": {"doubts": ["It has moments in r²SCAN, unlike the bulk in these runs. r²SCAN tends to overestimate a metal's moments, so they may be too large or spurious.", "The methods differ by over half on the largest moment, which is part of their spread."]}, "run_times": ["r²SCAN relaxation of a bulk crystal, in VASP, 2 runs (4 atoms): 54 to 181 s each on 16 vCPUs (AMD EPYC, Intel Xeon).", "r²SCAN bands of a bulk crystal, in VASP (4 atoms): 4,726 s on 32 vCPUs (Intel Xeon).", "PBEsol relaxation of a bulk crystal, in VASP, 2 runs (4 atoms): 17 to 97 s each on 16 vCPUs (AMD EPYC).", "PBEsol bands of a bulk crystal, in VASP (4 atoms): 1,688 s on 32 vCPUs (Intel Xeon).", "RPBE relaxation of a bulk crystal, in VASP, 2 runs (4 atoms): 16 to 93 s each on 16 vCPUs (AMD EPYC, Intel Xeon).", "RPBE bands of a bulk crystal, in VASP (4 atoms): 1,651 s on 32 vCPUs (Intel Xeon).", "PBEsol bands with spin–orbit coupling of a bulk crystal, in VASP (4 atoms): 15,539 s on 32 vCPUs (Intel Xeon).", "PBEsol relaxation of a film, in VASP, 2 runs (8 atoms): 217 to 351 s each on 16 vCPUs (AMD EPYC).", "r²SCAN relaxation of a film, in VASP, 2 runs (8 atoms): 774 to 864 s each on 16 vCPUs (AMD EPYC).", "r²SCAN single point of a film, in VASP, 3 runs (8 atoms): 736 to 1,851 s each on 16 vCPUs (Intel Xeon).", "r²SCAN bands of a film, in VASP (8 atoms): 3,509 s on 16 vCPUs (AMD EPYC).", "r²SCAN single point of a bulk crystal, in VASP (4 atoms): 94 s on 16 vCPUs (AMD EPYC).", "PBEsol bands of a film, in VASP (8 atoms): 2,070 s on 16 vCPUs (AMD EPYC).", "PBEsol single point of a film, in VASP (8 atoms): 493 s on 16 vCPUs (AMD EPYC).", "PBEsol single point of a bulk crystal, in VASP (4 atoms): 56 s on 16 vCPUs (Intel Xeon).", "RPBE bands of a film, in VASP (8 atoms): 877 s on 16 vCPUs (AMD EPYC).", "RPBE single point of a film, in VASP (8 atoms): 303 s on 16 vCPUs (AMD EPYC).", "RPBE single point of a bulk crystal, in VASP (4 atoms): 102 s on 16 vCPUs (AMD EPYC).", "PBEsol bands with spin–orbit coupling of a film, in VASP (8 atoms): 1,782 s on 16 vCPUs (AMD EPYC)."]}